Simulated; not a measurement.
{"formula": "Li2WO3(TeO3)", "space_group": "P2_1/c", "property": "relaxed structure and ground state", "method": {"name": "SCAN", "program": "VASP 6.6.1", "in_general": "The crystal is relaxed with density functional theory in VASP, a plane-wave PAW code, using SCAN, a meta-GGA functional, with spin. DFT starts from a learned potential's guess (PET-MAD or PET-OMat) where that lies near the starting structure, and from the starting structure too where the guess goes far. A few collinear magnetic orders are tried wherever a moment survives, and the relaxation keeps the starting symmetry unless such an order lowers it. All this is at 0 K, for perfectly ordered crystals, without zero-point energy, spin–orbit coupling, a Hubbard U or long-range dispersion forces. VASP gives the energies, forces and stresses, and our own optimiser moves the atoms and the cell, with the stress corrected for the finite cutoff."}, "values": {"volume_Å3_per_atom": 12.09, "density_g_per_cm3": 5.79, "formation_energy_eV_per_atom": -2.027, "band_gap_eV": 4.0, "least_direct_gap_eV": 4.02, "magnetic_order": "none"}, "structure": {"cell": {"a": 5.375, "b": 12.936, "c": 8.475, "beta": 124.85}, "sites": [["Li", "4e", 0.0444, 0.0684, 0.2393], ["Li", "4e", 0.2613, 0.1468, 0.0189], ["W", "4e", 0.4759, 0.0918, 0.7576], ["Te", "4e", 0.1823, 0.7036, 0.9329], ["O", "4e", 0.156, 0.0555, 0.7608], ["O", "4e", 0.1914, 0.6921, 0.7078], ["O", "4e", 0.2211, 0.2486, 0.6925], ["O", "4e", 0.3067, 0.0222, 0.1618], ["O", "4e", 0.3174, 0.0928, 0.5097], ["O", "4e", 0.3304, 0.6565, 0.467]], "relaxed_in": "SCAN", "starting_structure": "a measured one from the Crystallography Open Database", "before_relaxation": {"space_group": "P2_1/c", "cell": {"a": 5.395, "b": 12.944, "c": 8.527, "beta": 124.87}, "sites": [["Li", "4e", 0.043, 0.068, 0.2361], ["Li", "4e", 0.265, 0.146, 0.0212], ["W", "4e", 0.4721, 0.0929, 0.7549], ["Te", "4e", 0.1828, 0.7042, 0.9321], ["O", "4e", 0.1566, 0.0557, 0.7604], ["O", "4e", 0.1961, 0.6929, 0.7114], ["O", "4e", 0.2197, 0.2482, 0.6932], ["O", "4e", 0.3086, 0.0201, 0.1636], ["O", "4e", 0.3123, 0.0929, 0.5081], ["O", "4e", 0.331, 0.6574, 0.4691]]}}, "measured": ["Measured at 293 K: a = 5.395 Å, b = 12.944 Å, c = 8.527 Å and β = 124.87° (Nguyen and Halasyamani, Inorganic Chemistry, 2012; COD 4330276). The relaxed volume is 1.0% smaller. In the measured cell, the relaxed fractional coordinates put every atom within 0.03 Å of its measured place."], "notes_on_the_results": {"notes": ["Relaxed Li₂WO₃(TeO₃): space group P2_1/c, 40 atoms in the primitive cell, 12.09 Å³ per atom, 5.79 g/cm³", "Neighbours: Li1 has 5 O (4 at 1.91 to 2.09 and 1 at 2.66 Å) [1 more O at 3.03 Å]. Li2 has 5 O at 1.95 to 2.25 Å. W has 6 O (3 at 1.76 to 1.80 and 3 at 2.09 to 2.33 Å) [WO₆ octahedron, uneven bonds, angles 76 to 103°]. Te has 3 O (1 at 1.88, 1 at 1.93 and 1 at 1.94 Å) [TeO₃ trigonal pyramid]. O1 has 1 W at 1.80 Å and 2 Li at 1.93 and 2.25 Å. O2 has 1 Te at 1.94 Å, 1 W at 2.09 Å and 1 Li at 2.15 Å. O3 has 1 Te at 1.88 Å, 2 Li at 2.10 and 2.66 Å and 1 W at 2.33 Å. O4 has 1 W at 1.76 Å and 2 Li at 1.95 and 1.96 Å. O5 has 1 W at 1.76 Å and 1 Li at 1.91 Å. O6 has 1 Te at 1.93 Å, 2 Li at 2.09 and 2.13 Å and 1 W at 2.11 Å. The shortest Li–Li distance is 2.89 Å and Li–W 3.11 Å.", "Formation energy: −2.027 eV per atom, from bcc Li (space group Im-3m), bcc W (space group Im-3m), trigonal Te (space group P3_121) and O₂ molecules.", "Magnetism: no moments survive from a start with parallel spins.", "Band gap (SCAN): 4.00 eV, indirect, from Γ to a point near k = (0.02, 0.06, −0.41). The least direct gap is 4.02 eV, at Γ. Here k is in the reciprocal axes of the conventional cell."]}, "run_times": {"this_calculation": ["The learned potential PET-MAD, first guess at the structure, which DFT may not use (40 atoms): 13 s on 4 vCPUs (Intel Xeon).", "VASP, SCAN single point, 2 runs (40 atoms): 10 min (48 k-points) and 22 min (12 k-points, spin-polarised, light settings) on 16 vCPUs (AMD EPYC).", "The learned potential PET-OMat, finite-difference Hessian to precondition DFT's relaxation (40 atoms): 19 s on 4 vCPUs (Intel Xeon).", "VASP, SCAN relaxation (40 atoms, 12 k-points, 5 steps): 23 min on 16 vCPUs (AMD EPYC).", "VASP, SCAN single point with band energies (40 atoms, 20 k-points, bands at 102 k-points): 43 min on 16 vCPUs (AMD EPYC).", "Together these used 26 vCPU-hours."]}}